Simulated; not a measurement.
{"formula": "Rh3Sb2As2", "space_group": "P2_1/c", "property": "relaxed structure and formation energy", "method": {"name": "r²SCAN", "program": "dft", "known_error": "On compounds other than oxides and halides in our tests, it missed measured formation enthalpies by 0.06 eV per atom and volumes by 1.6% on average. Its competing phases and elements may have used any of our builds. Put on one zero, their energies agreed within 0.13 meV per atom in nine of ten, but about one magnetic run in fifty ended in another state."}, "notes": ["A learned potential took the relaxation's first steps, and DFT finished it. No distortion of lower symmetry was looked for, except any that an order of spins or orbitals brings, so the crystal may be unstable against one.", "The values with spin–orbit coupling rest on a further run, with no atom moved. All the others leave it out.", "The hull is built from a list of measured and predicted phases of these elements, in the same method. Most of those were relaxed by a learned potential and then loosely by DFT, which in a few left the potential's cell as it was.", "In our tests the cohesive energies of 22 transition metals missed by 0.4 eV per atom on average, and a compound carries its elements' errors in proportion.", "The states at the Fermi level are averaged over about 0.1 eV.", "A label such as Rh1 counts that element's sites, in the structure's order.", "The formation energy is relative to fcc Rh, rhombohedral Sb and black As (not its usual form).", "Our list of phases has no other structure of this formula, so none was compared."], "values": {"formation_energy_eV_per_atom": -0.45, "energy_above_hull_meV_per_atom": 98, "cohesive_energy_eV_per_atom": 4.33, "band_gap_eV": 0.0, "states_at_fermi_level_per_eV_per_atom": 0.54, "unenhanced_sommerfeld_coefficient_mJ_per_K2_per_mol_of_atoms": 1.28, "density_g_per_cm3": 8.67, "volume_Å3_per_atom": 19.21, "magnetic_order": "none", "formation_energy_with_spin_orbit_eV_per_atom": -0.446, "band_gap_with_spin_orbit_eV": 0.0, "states_at_fermi_level_with_spin_orbit_per_eV_per_atom": 0.55, "dimensions_of_bonding": 3, "is_polar": false, "nearest_neighbours_Å": {"Rh–As": 2.41, "Rh–Sb": 2.62}, "neighbours": {"Rh1": "2 As at 2.46 Å, 4 Sb (2 at 2.62 and 2 at 2.65 Å) and 2 Rh at 2.87 Å", "Rh2": "3 As (1 at 2.41, 1 at 2.42 and 1 at 2.46 Å), 3 Sb (1 at 2.66, 1 at 2.83 and 1 at 2.90 Å) and 2 Rh at 2.87 and 2.90 Å", "Sb": "5 Rh at 2.62 to 2.90 Å, 1 Sb at 3.33 Å and 3 As (1 at 3.36, 1 at 3.39 and 1 at 3.46 Å) [4 more As at 3.74 to 3.82 Å]", "As": "4 Rh (1 at 2.41, 1 at 2.42 and 2 at 2.46 Å) and 3 Sb (1 at 3.36, 1 at 3.39 and 1 at 3.46 Å)"}, "lowest_mixture_of_other_formulas": [{"formula": "RhSbAs", "space_group": "P2_1/c", "share_of_atoms": 0.643, "formation_energy_eV_per_atom": -0.56, "structure_is_from": "the Materials Project"}, {"formula": "Rh2As", "space_group": "Fm-3m", "share_of_atoms": 0.214, "formation_energy_eV_per_atom": -0.525, "structure_is_from": "the Materials Project"}, {"formula": "RhSb", "space_group": "Pnma", "share_of_atoms": 0.143, "formation_energy_eV_per_atom": -0.524, "structure_is_from": "the Materials Project"}], "energy_above_that_mixture_meV_per_atom": 98}, "structure": {"cell": {"a": 6.648, "b": 6.716, "c": 6.569, "beta": 113.55}, "sites": [["Rh", "2a", 0, 0, 0], ["Rh", "4e", 0.3073, 0.0191, 0.794], ["Sb", "4e", 0.1306, 0.6564, 0.8977], ["As", "4e", 0.3632, 0.159, 0.1594]], "relaxed_in": "r²SCAN", "before_relaxation": {"source": "a calculated one from the Alexandria database", "space_group": "P2_1/c", "cell": {"a": 6.691, "b": 6.764, "c": 6.621, "beta": 113.52}, "sites": [["Rh", "2a", 0, 0, 0], ["Rh", "4e", 0.3058, 0.0193, 0.7945], ["Sb", "4e", 0.1321, 0.6561, 0.8978], ["As", "4e", 0.3638, 0.1587, 0.1619]]}}, "notes_on_the_results": {"notes": ["Through its 2 As, Rh1 shares corners with 6 Rh (Rh–As–Rh 71 to 122°) and 6 Sb. Through its 3 As, Rh2 shares an edge with 1 Rh, and corners with 7 Rh (Rh–As–Rh 71 to 135°) and 9 Sb. Through its 3 As, Sb shares an edge with 1 Sb, and corners with 12 Rh and 4 Sb (Sb–As–Sb 71 to 132°).", "No lower state came from starting with parallel or opposed spins."]}, "run_times": {"relaxation_and_ground_state": ["The learned potential PET-MAD, first guess at the structure, which DFT may not use (14 atoms): 18 s on 4 vCPUs (AMD EPYC).", "r²SCAN single point, 3 runs (14 atoms): from 38 s (128 k-points, light settings) to 41 s (32 k-points, spin-polarised) on 4 vCPUs (Intel Xeon), summing to 1.9 min.", "r²SCAN single point, 10 runs: from 16 s to 54 s (both of those: 14 atoms, 128 k-points, spin-polarised, light settings) on 16 vCPUs (Intel Xeon), summing to 4.8 min.", "r²SCAN relaxation (14 atoms, 150 k-points, 7 steps): 37 s on 16 vCPUs (Intel Xeon).", "r²SCAN single point with band energies (14 atoms, 180 k-points, bands at 258 k-points): 29 s on 16 vCPUs (Intel Xeon).", "r²SCAN single point with density of states (14 atoms, 72 k-points, 576-point k-mesh for the density of states): 23 s on 16 vCPUs (Intel Xeon).", "r²SCAN+SOC single point with density of states (14 atoms, 72 k-points, 576-point k-mesh for the density of states): 45 s on 16 vCPUs (AMD EPYC).", "Together these used 2.0 vCPU-hours."]}}